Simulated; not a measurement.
{"formula": "ZnIn2VO6", "space_group": "P1", "property": "band gap and magnetic moments under pressure", "method": {"name": "r²SCAN+U (U = 1 eV on V), from cells of slightly less and more volume with the shape and atoms relaxed, at 0 K", "program": "dft", "known_error": "In our tests of r²SCAN on nine mostly stiff crystals without moments, the gap's dE/d ln V was on average 1.0 eV from the measured one and its dE/dP 7 meV per GPa, though a soft crystal's error per GPa can be many times that, and those tests say nothing of a magnet's slopes."}, "notes": ["The remaining notes are on the crystal's structure and ground state.", "r²SCAN+U can choose the wrong magnetic order, or give one to a crystal that really has none.", "A U can give moments to a compound with one d electron that really has none, as it does the metal SrVO₃, and VO₂, whose ions really pair."], "structure": {"cell": {"a": 5.214, "b": 5.319, "c": 5.572, "alpha": 117.06, "beta": 91.66, "gamma": 118.38}, "sites": [["Zn", "1a", 0, 0, 0], ["In", "1a", 0.2211, 0.4751, 0.6859], ["In", "1a", 0.7086, 0.4615, 0.1906], ["V", "1a", 0.51, 0.0433, 0.5572], ["O", "1a", 0.1424, 0.6129, 0.3916], ["O", "1a", 0.3074, 0.2309, 0.8511], ["O", "1a", 0.3768, 0.2051, 0.3535], ["O", "1a", 0.6232, 0.9632, 0.8582], ["O", "1a", 0.7528, 0.9523, 0.3745], ["O", "1a", 0.8749, 0.5299, 0.8453]], "relaxed_in": "r²SCAN+U (U = 1 eV on V)", "starting_structure": "a calculated one from the Alexandria database"}, "values": {"gap_slope_with_pressure_meV_per_GPa": -27.8, "gap_slope_with_log_volume_eV": 3.37, "least_direct_gap_slope_with_log_volume_eV": 2.99, "log_moment_slope_with_log_volume": 0.37, "hydrostatic_bulk_modulus_GPa": 121}, "ground_state": {"method": "r²SCAN+U", "program": "dft", "energy_above_hull_meV_per_atom": 57, "band_gap_eV": 1.25, "magnetic_order": "ferromagnetic"}, "notes_on_the_results": {"notes": ["With 2% less and more volume (steps of 0.02 in ln V), and the shape and atoms relaxed, in the same magnetic order, the pressure changes by +2.52 and −2.33 GPa, which is a bulk modulus of 121 GPa. Each 1% of volume changes a by 0.13%, b by 0.23% and c by 0.41%, and the angles too.", "The r²SCAN+U gap changes by −67 meV when squeezed and by +68 meV when stretched, so dE/d ln V is 3.37 eV and dE/dP is −27.8 meV per GPa.", "The least direct gap changes by −59 meV when squeezed and by +61 meV when stretched, so its dE/d ln V is 2.99 eV and its dE/dP is −24.7 meV per GPa.", "The integral of the spin density's size, which is 0.13 μB per atom, changes by −0.73% when squeezed and by +0.74% when stretched, so d ln m/d ln V is 0.37. The net moment doesn't change."]}, "run_times": {"this_property": ["r²SCAN+U relaxation in a fixed cell, 9 runs (10 atoms, 7×7×7 k-mesh, spin-polarised): from 54 s (3 steps) to 93 s (7 steps) on 16 vCPUs (AMD EPYC), summing to 11 min.", "r²SCAN+U single point with band energies, 3 runs (10 atoms, 7×7×7 k-mesh, bands at 129 k-points, spin-polarised): 30 to 38 s each on 16 vCPUs (AMD EPYC), summing to 99 s.", "Together these used 3.4 vCPU-hours."]}}